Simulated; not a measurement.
{"formula": "Ca6Sn2NS", "space_group": "Fm-3m", "property": "electric field gradients and quadrupole couplings", "method": {"name": "r²SCAN+rVV10", "program": "dft", "known_error": "In our tests on 74 crystals, 83 quadrupole couplings of various elements lay typically 10% from the measured ones, and within 25% four times in five, though small ones can be far off."}, "notes": ["The gradients are for atoms at rest. Vzz is the tensor's principal value of largest size. A coupling is the size of eQVzz/h, for the isotope's tabulated quadrupole moment Q (Stone, IAEA, INDC(NDS)-0833, 2021).", "Spin–orbit coupling is left out, which can move the gradients at and beside Sn. In our tests it moved some heavy elements' by next to nothing, and Bi's in Bi₂Se₃ by over half."], "values": {"sites": {"Ca": {"Vzz_1e21_V_per_m2": -6.69, "asymmetry": 0.0, "Vzz_axis": "along ⟨100⟩ (towards a neighbouring N)", "isotope": "43Ca", "quadrupole_coupling_size_MHz": 6.6, "highest_NQR_line_MHz": 1.41}, "Sn": {"Vzz_1e21_V_per_m2": 0.0}, "N": {"Vzz_1e21_V_per_m2": 0.0}, "S": {"Vzz_1e21_V_per_m2": 0.0}}}, "structure": {"cell": {"a": 10.122}, "sites": [["Ca", "24e", 0.2346, 0, 0], ["Sn", "8c", 0.25, 0.25, 0.25], ["N", "4a", 0, 0, 0], ["S", "4b", 0.5, 0.5, 0.5]], "relaxed_in": "r²SCAN+rVV10", "starting_structure": "a calculated one from the Alexandria database"}, "ground_state": {"method": "r²SCAN+rVV10", "program": "dft", "energy_above_hull_meV_per_atom": 29, "magnetic_order": "none"}, "notes_on_the_results": {"notes": ["Among the atoms of Ca, Vzz lies along 3 different directions."]}, "run_times": {"this_property": ["r²SCAN+rVV10 single point with electric field gradients (10 atoms, 12×12×12 k-mesh): 11 s on 16 vCPUs (AMD EPYC).", "r²SCAN+rVV10 single point with electric field gradients (10 atoms, 9×9×9 k-mesh): 20 s on 4 vCPUs (AMD EPYC).", "Together these used 4.3 vCPU-minutes."]}}